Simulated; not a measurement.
{"series": "Loss of PMe3 from MCl4(PMe3) as a neutral molecule, in the gas", "what_changes": "the central atom, M", "about": "These values are gathered from the members' own records, and the series may have further members that aren't given here. A pair of members is compared in the methods that have both. The methods disagree on it if two put it in opposite orders, each by more than any stated margin, and it's otherwise too close to tell if one is within that margin. Signs are counted likewise. A percentage is null where the mean size is within the margin. Agreement between methods doesn't show that they're right.", "quantities": [{"quantity": "the reaction's enthalpy at 298 K, in kJ/mol", "methods_and_checks": ["Single points, in Gaussian bases, on PBE0-D3(BJ) structures, with shared vibrational and spin–orbit terms. CCSD(T) is in a triple-zeta basis, with MP2's correction to quadruple zeta. A member may never have been made. The check that follows covers only the members that are marked as within it. On 25 measured binding enthalpies of neutral ligands (mostly CO on transition metals, and amines and ethers on group 13), ωB97M-V is off by a mean of 13 kJ/mol (12%), and misses the marks that were set beforehand."], "members": [{"member": "TiCl4(PMe3)", "ωB97M-V": 78.1, "PBE0-D3(BJ)": 89.7, "r²SCAN-D4": 79.0, "ωB97M(2)": 79.9, "CCSD(T)": 80.0}, {"member": "ZrCl4(PMe3)", "ωB97M-V": 97.3, "PBE0-D3(BJ)": 105.1, "r²SCAN-D4": 96.2, "ωB97M(2)": 98.8, "CCSD(T)": 97.2}, {"member": "HfCl4(PMe3)", "ωB97M-V": 98.9, "PBE0-D3(BJ)": 106.3, "r²SCAN-D4": 97.4, "ωB97M(2)": 101.3, "CCSD(T)": 96.8}, {"member": "SiCl4(PMe3)", "ωB97M-V": 13.6, "PBE0-D3(BJ)": 31.8, "r²SCAN-D4": 22.7, "ωB97M(2)": 10.7, "CCSD(T)": 8.3}, {"member": "GeCl4(PMe3)", "ωB97M-V": 31.0, "PBE0-D3(BJ)": 47.9, "r²SCAN-D4": 44.2, "ωB97M(2)": 28.1, "CCSD(T)": 25.1}, {"member": "SnCl4(PMe3)", "ωB97M-V": 80.5, "PBE0-D3(BJ)": 95.0, "r²SCAN-D4": 92.2, "ωB97M(2)": 79.3, "CCSD(T)": 76.3}], "agreement": {"margin": 4.0, "all methods": {"on_each_member's_sign": {"agree": 6, "disagree": 0}, "on_each_pair's_order": {"agree": 12, "disagree": 0, "too_close_to_tell": 3}}, "PBE0-D3(BJ) against ωB97M-V": {"on_each_member's_sign": {"agree": 6, "disagree": 0}, "on_each_pair's_order": {"agree": 13, "disagree": 0, "too_close_to_tell": 2}, "mean_difference": 12.7, "mean_absolute_difference_as_percent_of_the_mean_size": 19.1, "mean_absolute_difference_in_changes_between_members_as_percent_of_their_mean_size": 13.4}, "r²SCAN-D4 against ωB97M-V": {"on_each_member's_sign": {"agree": 6, "disagree": 0}, "on_each_pair's_order": {"agree": 12, "disagree": 0, "too_close_to_tell": 3}, "mean_difference": 5.38, "mean_absolute_difference_as_percent_of_the_mean_size": 9.4, "mean_absolute_difference_in_changes_between_members_as_percent_of_their_mean_size": 19.1}, "ωB97M(2) against ωB97M-V": {"on_each_member's_sign": {"agree": 6, "disagree": 0}, "on_each_pair's_order": {"agree": 13, "disagree": 0, "too_close_to_tell": 2}, "mean_difference": -0.217, "mean_absolute_difference_as_percent_of_the_mean_size": 3.2, "mean_absolute_difference_in_changes_between_members_as_percent_of_their_mean_size": 6.9}, "CCSD(T) against ωB97M-V": {"on_each_member's_sign": {"agree": 6, "disagree": 0}, "on_each_pair's_order": {"agree": 13, "disagree": 0, "too_close_to_tell": 2}, "mean_difference": -2.62, "mean_absolute_difference_as_percent_of_the_mean_size": 4.9, "mean_absolute_difference_in_changes_between_members_as_percent_of_their_mean_size": 9.0}}}, {"quantity": "the length of the bond that breaks, in Å", "methods_and_checks": ["Relaxed in PBE0-D3(BJ), in the DFT code. On 33 measured gas-phase bond lengths, PBE0-D3(BJ) is off by a mean of 0.009 Å (0.5%), and passes the marks that were set beforehand."], "members": [{"member": "TiCl4(PMe3)", "PBE0-D3(BJ)": 2.609}, {"member": "ZrCl4(PMe3)", "PBE0-D3(BJ)": 2.791}, {"member": "HfCl4(PMe3)", "PBE0-D3(BJ)": 2.771}, {"member": "SiCl4(PMe3)", "PBE0-D3(BJ)": 2.394}, {"member": "GeCl4(PMe3)", "PBE0-D3(BJ)": 2.446}, {"member": "SnCl4(PMe3)", "PBE0-D3(BJ)": 2.616}]}]}